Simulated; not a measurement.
{"formula": "BaLa4Cr4TiO15", "space_group": "Cmmm", "property": "Bader charges", "method": {"name": "r²SCAN+U (U = 1 eV on Cr and 1.4 eV on Ti), with Bader's analysis of the density", "program": "our DFT code", "known_error": "In our tests on over 100 crystals, our DFT code's and VASP's mean charges of an element differed by 0.01 e in the median, and by about 0.3 e at most, in perchlorates, where our DFT code's match a calculation with all the electrons."}, "notes": ["A Bader charge is not an oxidation state: in a salt it's usually smaller, and in an alloy it also counts how the atoms share the space.", "Our own script averages the atoms' charges, and gives any maximum of the density on a bond between two like atoms of a non-metal or metalloid to those atoms.", "The remaining notes are on the crystal's structure and ground state.", "In our tests on oxides, the gap in r²SCAN with a U missed measured ones by 0.5 eV on average, and was about as often too wide as too narrow.", "r²SCAN+U can choose the wrong magnetic order, or give one to a crystal that really has none."], "values": {"mean_charges_e": {"Ba": 1.56, "La": 2.16, "Cr": 1.87, "Ti": 2.35, "O": -1.34}, "mean_basin_volumes_Å3": {"Ba": 20.0, "La": 17.6, "Cr": 7.1, "Ti": 6.5, "O": 11.4}}, "structure": {"cell": {"a": 5.537, "b": 27.493, "c": 3.899}, "sites": [["Ba", "2a", 0, 0, 0], ["La", "4i", 0, 0.1997, 0], ["La", "4i", 0, 0.3969, 0], ["Cr", "4j", 0, 0.101, 0.5], ["Cr", "4j", 0, 0.2994, 0.5], ["Ti", "2c", 0.5, 0, 0.5], ["O", "2b", 0.5, 0, 0], ["O", "4f", 0.25, 0.25, 0.5], ["O", "4i", 0, 0.1049, 0], ["O", "4i", 0, 0.3004, 0], ["O", "8q", 0.2375, 0.4478, 0.5], ["O", "8q", 0.2498, 0.3492, 0.5]], "relaxed_in": "r²SCAN+U (U = 1 eV on Cr and 1.4 eV on Ti)", "starting_structure": "a calculated one from the Materials Project"}, "ground_state": {"method": "r²SCAN+U", "program": "our DFT code", "energy_above_hull_meV_per_atom": 29, "magnetic_order": "antiferromagnetic"}, "run_times": {"this_property": ["Our DFT code, r²SCAN+U single point with Bader charges (50 atoms, 60 k-points, spin-polarised): 60 s on 16 vCPUs (AMD EPYC)."]}}